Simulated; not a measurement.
{"series": "The resistance of the (301)[010] symmetric tilt boundary in C11b conductors", "what_changes": "the conductor, and with it any crystal structure and the boundary's lowest form, such as which element lies on its plane", "about": "These values are gathered from the members' own records, and the series may have further members that aren't given here. A pair of members is compared in the methods that have both. The methods disagree on it if two put it in opposite orders, each by more than any stated margin, and it's otherwise too close to tell if one is within that margin. Signs are counted likewise. A percentage is null where the mean size is within the margin. Agreement between methods doesn't show that they're right.", "quantities": [{"quantity": "the specific resistance at 300 K, in fΩ m²", "methods_and_checks": [{"for": ["MoSi2 (C11b)"], "about": "Landauer transmission from plane-wave DFT, in r²SCAN, PBEsol and LAK (the meta-GGA of Lebeda, Aschebrock and Kümmel), across one flat, ordered boundary that r²SCAN relaxed from potentials' proposals. The resistance leaves out the perfect crystals' ballistic one. We found no usable measurement of the resistance of a boundary or fault in such a compound. On elemental metals' clean boundaries this method missed its lab check, as in earlier studies, since real polycrystals resisted up to several times as much."}, {"for": ["WSi2 (C11b)"], "about": "Landauer transmission from plane-wave DFT, in r²SCAN, PBEsol, LAK (the meta-GGA of Lebeda, Aschebrock and Kümmel) and PBEsol+SOC (with spin–orbit coupling), across one flat, ordered boundary that r²SCAN relaxed from potentials' proposals. The resistance leaves out the perfect crystals' ballistic one. We found no usable measurement of the resistance of a boundary or fault in such a compound. On elemental metals' clean boundaries this method missed its lab check, as in earlier studies, since real polycrystals resisted up to several times as much."}], "members": [{"member": "MoSi2 (C11b)", "note": "In r²SCAN, PBEsol and LAK: a crystal has few channels. In PBEsol: the program didn't reach its target for the k-points.", "r²SCAN": 12.9, "PBEsol": 11.8, "LAK": 14.2}, {"member": "WSi2 (C11b)", "note": "In r²SCAN and PBEsol+SOC: the program didn't reach its target for the k-points. In r²SCAN, PBEsol, LAK and PBEsol+SOC: a crystal has few channels. In the transmission's longer slab r²SCAN leaves a force of 0.11 eV/Å on a relaxed atom.", "r²SCAN": 12.1, "PBEsol": 11.8, "LAK": 12.0, "PBEsol+SOC": 11.1}], "agreement": {"margin": 0.02, "all methods": {"on_each_member's_sign": {"agree": 2, "disagree": 0}, "on_each_pair's_order": {"agree": 0, "disagree": 0, "too_close_to_tell": 1}}, "PBEsol against r²SCAN": {"on_each_member's_sign": {"agree": 2, "disagree": 0}, "on_each_pair's_order": {"agree": 0, "disagree": 0, "too_close_to_tell": 1}, "mean_difference": -0.7, "mean_absolute_difference_as_percent_of_the_mean_size": 5.6, "mean_absolute_difference_in_changes_between_members_as_percent_of_their_mean_size": 100.0}, "LAK against r²SCAN": {"on_each_member's_sign": {"agree": 2, "disagree": 0}, "on_each_pair's_order": {"agree": 1, "disagree": 0}, "mean_difference": 0.6, "mean_absolute_difference_as_percent_of_the_mean_size": 5.6, "mean_absolute_difference_in_changes_between_members_as_percent_of_their_mean_size": 175.0}}}]}